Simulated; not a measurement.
{"formula": "La8Bi3As3", "space_group": "C2", "property": "electric field gradients and quadrupole couplings", "method": {"name": "r²SCAN+rVV10", "program": "dft", "known_error": "In our tests on 74 crystals, none a known magnet or with a U, 83 quadrupole couplings lay typically 10% from the measured ones, but small ones can be far off, and in four salts with nearly degenerate d orbitals Fe's Mössbauer splittings were mostly 1.6 to 3 times too large."}, "notes": ["The gradients are for atoms at rest. Vzz is the tensor's principal value of largest size. A coupling is the size of eQVzz/h, for the isotope's tabulated quadrupole moment Q (Stone, IAEA, INDC(NDS)-0833, 2021, and for Bi arXiv:2503.19488). A site's number counts its element's sites in the structure's order. The gradients are calculated with harder PAW data than usual, which can change the gradients at elements other than Bi by about a tenth.", "Spin–orbit coupling is left out, which can move the gradients at and beside Bi. In our tests it moved some heavy elements' by next to nothing, and Bi's in Bi₂Se₃ by over half.", "The gradients are those of the magnetic state, whose order, uneven filling of the orbitals or slight distortion can give a site a gradient or an asymmetry that the structure's symmetry forbids. Where it makes a site's atoms differ, the largest is given. An NQR line leaves out the hyperfine field of that order, which would split it."], "caution": "Some of these results are doubtful; see the notes after them.", "values": {"sites": {"La1": {"Vzz_1e21_V_per_m2": 6.86, "asymmetry": 0.86, "isotope": "139La", "quadrupole_coupling_size_MHz": 34.2, "highest_NQR_line_MHz": 6.75}, "La2": {"Vzz_1e21_V_per_m2": 7.33, "asymmetry": 0.66, "isotope": "139La", "quadrupole_coupling_size_MHz": 36.5, "highest_NQR_line_MHz": 7.46}, "La3": {"Vzz_1e21_V_per_m2": 12.5, "asymmetry": 0.49, "isotope": "139La", "quadrupole_coupling_size_MHz": 62.2, "highest_NQR_line_MHz": 13.0}, "La4": {"Vzz_1e21_V_per_m2": -5.69, "asymmetry": 0.97, "isotope": "139La", "quadrupole_coupling_size_MHz": 28.3, "highest_NQR_line_MHz": 5.46}, "Bi1": {"Vzz_1e21_V_per_m2": -12.6, "asymmetry": 0.09, "Vzz_axis": "at 14° to its shortest bond (to La)", "isotope": "209Bi", "quadrupole_coupling_size_MHz": 128, "highest_NQR_line_MHz": 21.4}, "Bi2": {"Vzz_1e21_V_per_m2": 12.8, "asymmetry": 0.71, "Vzz_axis": "at 85° to its shortest bond (to La)", "isotope": "209Bi", "quadrupole_coupling_size_MHz": 130, "highest_NQR_line_MHz": 20.8}, "As1": {"Vzz_1e21_V_per_m2": 6.1, "asymmetry": 0.35, "isotope": "75As", "quadrupole_coupling_size_MHz": 45.9, "highest_NQR_line_MHz": 23.4}, "As2": {"Vzz_1e21_V_per_m2": 7.89, "asymmetry": 0.16, "isotope": "75As", "quadrupole_coupling_size_MHz": 59.3, "highest_NQR_line_MHz": 29.8}}}, "structure": {"cell": {"a": 13.419, "b": 9.46, "c": 9.478, "beta": 134.19}, "sites": [["La", "4c", 0.0755, 0, 0.4023], ["La", "4c", 0.0828, 0.381, 0.2785], ["La", "4c", 0.1585, 0.6235, 0.7101], ["La", "4c", 0.1892, 0.7715, 0.1329], ["Bi", "2a", 0, 0.0804, 0], ["Bi", "4c", 0.2426, 0.4438, 0.1084], ["As", "2b", 0, 0.3085, 0.5], ["As", "4c", 0.1262, 0.6942, 0.3695]], "relaxed_in": "r²SCAN+rVV10", "starting_structure": "a guess, made by putting other elements into another crystal's structure, and relaxing or resizing it with learned potentials"}, "ground_state": {"method": "r²SCAN+rVV10", "program": "dft", "energy_above_hull_meV_per_atom": 53, "magnetic_order": "ferromagnetic", "kind_of_order_is_decided_in_this_method": false}, "notes_on_the_results": {"notes": ["By Löwdin's projections, Bi1's p orbital along the axis of Vzz holds 1.27 electrons, and the two across it 1.24 each on average; Bi2's p orbital along the axis of Vzz holds 1.24 electrons, and the two across it 1.25 each on average. These counts move charge from anions to cations, so they compare only between sites with like neighbours, and to about 0.03 electron. In our tests an imbalance of under 0.2 electron followed the gradient poorly.", "At La1, La2, La3, La4, As1 and As2, a coarser mesh of k-points may change the gradient by up to a quarter, or by 0.04 × 10²¹ V/m² where it is small.", "Where the asymmetry is near 1, Vzz's sign and axis say little.", "The remaining notes are on the crystal's structure and ground state.", "The magnetic order is undecided, since a rougher run with opposed spins, which are slight within the atomic spheres, ended near or below parallel spins and wasn't followed up. DFT often gives a metal weak moments that the real one lacks, so this one's may not be real."]}, "run_times": {"this_property": ["r²SCAN+rVV10 single point with electric field gradients, 2 runs (14 atoms, spin-polarised, 800 eV cutoff): 4.9 min (6×6×6 k-mesh) and 18 min (500 k-points) on 16 vCPUs (AMD EPYC).", "r²SCAN+rVV10 single point (14 atoms, 6×6×6 k-mesh, spin-polarised): 3.7 min on 16 vCPUs (AMD EPYC).", "Together these used 7.2 vCPU-hours."]}}